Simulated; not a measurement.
{"formula": "ZnSO4·7H2O", "space_group": "P2_12_12_1", "property": "the elastic constants, and the bulk, shear and Young's moduli", "method": {"name": "small strains, starting from the crystal as relaxed in revPBE", "program": "our DFT code", "run_in": "revPBE", "as_run": ["Our DFT code strained the relaxed crystal, in revPBE."], "by_quantity": ["bulk modulus: revPBE, Hill's mean"], "in_general": "The cell is strained slightly along each independent direction, its atoms are relaxed, and the elastic constants are read from the stresses, in the ground state's own method and magnetic order. The moduli are Hill's means for a dense polycrystal at 0 K. They say how a perfect crystal gives at first, and nothing of when it yields or breaks. Our DFT code, VASP or ABINIT gives the forces and stresses, and our own scripts fit the constants to them. Outside our DFT code they also relax the atoms, and they correct VASP's stress for its cutoff.", "caveats": ["The moduli of chains, molecules or separate atoms can depend strongly on how dispersion forces are treated. In our tests on seven such crystals, rVV10 multiplied r²SCAN's bulk modulus by 1.0 to 2.1, most in a noble gas and least in those with hydrogen bonds."]}, "notes": ["Our DFT code strained the relaxed crystal, in revPBE.", "The moduli of chains, molecules or separate atoms can depend strongly on how dispersion forces are treated. In our tests on seven such crystals, rVV10 multiplied r²SCAN's bulk modulus by 1.0 to 2.1, most in a noble gas and least in those with hydrogen bonds."], "values": {"bulk_modulus_in_GPa": 16, "shear_modulus_in_GPa": 9, "Young's_modulus_in_GPa": 23}, "structure": {"cell": {"a": 6.93, "b": 12.178, "c": 12.682}, "sites": [["Zn", "4a", 0.038, 0.0802, 0.3879], ["H", "4a", -0.0186, 0.5167, 0.3774], ["H", "4a", 0.0269, 0.8953, 0.5172], ["H", "4a", 0.0347, 0.6348, 0.8992], ["H", "4a", 0.0372, 0.5635, 0.4885], ["H", "4a", 0.1026, 0.2658, 0.2761], ["H", "4a", 0.1255, 0.7638, 0.2026], ["H", "4a", 0.1099, 0.9062, -0.0077], ["H", "4a", 0.2274, 0.5848, 0.9477], ["H", "4a", 0.1785, 0.7834, 0.9647], ["H", "4a", 0.2003, 0.8807, 0.4376], ["H", "4a", 0.1941, 0.4207, 0.7233], ["H", "4a", 0.2002, 0.9194, 0.7238], ["H", "4a", 0.2404, 0.5432, 0.6855], ["H", "4a", 0.2561, 0.9558, 0.2431], ["S", "4a", 0.0055, 0.2181, 0.8165], ["O", "4a", 0.001, 0.2397, 0.3249], ["O", "4a", 0.0116, 0.3417, 0.8197], ["O", "4a", 0.0491, 0.4981, 0.4433], ["O", "4a", 0.0719, 0.1718, 0.9195], ["O", "4a", 0.0743, 0.9185, 0.4481], ["O", "4a", 0.114, 0.6315, 0.9634], ["O", "4a", 0.1368, 0.1774, 0.7286], ["O", "4a", 0.1965, 0.68, 0.7061], ["O", "4a", 0.1932, 0.0291, 0.241], ["O", "4a", 0.2035, 0.8616, 0.9515], ["O", "4a", 0.2334, 0.5359, 0.1715]], "relaxed_in": "revPBE", "starting_structure": "a measured one from the Crystallography Open Database"}, "notes_on_the_results": {"notes": ["Elastic constants in GPa (atoms relaxed under strains of about 1%, x along a and y in the plane of a and b): C₁₁ = 30.7, C₁₂ = 13.6, C₁₃ = 10.0, C₂₂ = 34.4, C₂₃ = 9.8, C₃₃ = 19.5, C₄₄ = 8.0, C₅₅ = 8.2, C₆₆ = 14.0.", "A polycrystal, by Hill's mean: bulk modulus 16.1 GPa, shear modulus 9.1 GPa, Young's modulus 23.0 GPa, Poisson's ratio 0.26."]}, "run_times": {"this_calculation": ["Our DFT code, revPBE relaxation in a fixed cell for the elastic constants, 7 runs (108 atoms, 24 k-points): from 38 s (1 step) to 2.3 min (7 steps) on 16 vCPUs, summing to 9.1 min."]}}